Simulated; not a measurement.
{"material": "C2/m Ni₃Sn₄(100) on P6₃/mmc Cd(0001)", "family": "joints between two conductors", "design": {"substrate": "Cd", "film": "Ni3Sn4", "fit": 1}, "method": "One abrupt interface between two stoichiometric slabs in vacuum, at 0 K, with the film strained to the substrate. Indices are on the axes of each space group's standard setting. Each crystal was relaxed beforehand in r²SCAN+rVV10 in VASP. The learned potential PET-MAD ranked its faces and endings, and with D3 chose the arrangement, and but for magnetic metals and some other magnets set the film's thinning and inner displacements and each slab's far face, which DFT holds as they are. r²SCAN+rVV10 in our DFT code (PAW, 480 eV, dipole correction) relaxed up to 6 Å on each side of the interface, and the same atoms of each slab alone, for up to three pairs of endings. The values are those of the pair with the highest work of separation less the cost of its two cuts, which is the potential's less what the bare slabs gain in DFT. That pair's bare film is then compared, by its shape, with a table, made once beforehand, of the substrates that this library's calculations relaxed for the same cut of its face. Here the most like of them lies clearly above the lowest in a cell that tiles this one, of those with no more paired anions. So the film is also started from that lowest slab, strained to fit, and relaxed and run in the same way as the search's. It ends 0.52 J/m² lower, so the work of separation, the film's bare levels and the contact potential are that film's.", "check_against_measurements": {"summary": "The works were compared with published values for 30 pairs. The 6 pairs of solid elements, whose values rest on estimated surface energies, were 0.27 J/m² off (root mean square), but the 24 of a metal on a carbide, nitride or boride, mostly measured as liquid drops and then raised by 28% (the median by which the solid metals' calculated surface energies exceed their liquids' measured surface tensions), were 1.3 J/m² too high on average, and their differences hardly beat predicting none (1.15 against 1.26 J/m²). The work functions of 41 faces, nearly all of elements, were 0.31 eV off, and 0.11 eV too low on average. Works between other compounds, and the distance, are unchecked. About a fifth of the library was added after this comparison: most of its magnets, ordered alloys and semimetals, every crystal of over 24 atoms, and those with Pr, Nd or a noble gas.", "properties": {"work of separation": {"bar": "missed, with an error in a change of 1.18 J/m², against a bar of 0.45 and 1.44 for predicting no change", "least_change_taken_as_resolved": "1.45 J/m²"}, "contact potential": {"bar": "missed, with an error in a change of 0.41 eV, against a bar of 0.30 and 0.82 for predicting no change", "least_change_taken_as_resolved": "0.45 eV"}}}, "warnings": ["Nothing tests how far the two crystals would react in time, or whether this interface could be grown. Other faces, endings or oxygen contents can give very different values."], "caution": "Some of these results are doubtful; see the notes after them.", "substrate": {"formula": "Cd", "space_group": "P6_3/mmc", "lattice_lengths_A": [2.981, 2.981, 5.549], "face": "(0001)", "cells_in_the_ending": 1, "outer_planes_before_relaxing": "Cd, Cd at 2.8 Å", "bare_work_function_eV": 3.82}, "film": {"formula": "Ni3Sn4", "space_group": "C2/m", "lattice_lengths_A": [12.135, 4.041, 5.201], "face": "(100)", "cells_in_the_ending": 1, "outer_planes_before_relaxing": "Ni, Sn at 0.8 Å, Sn at 2.0 Å, Ni at 2.5 Å", "on_the_relaxed_bare_face": "each element's outermost atom lies at a depth of 0.0 Å for Sn and 0.1 Å for Ni", "note": "The lattice lengths are the unstrained crystal's, and the bare levels the strained film's.", "bare_work_function_eV": 4.5}, "fit": "3 cells of Ni₃Sn₄(100) on 8 of Cd(0001), with [001] along [1-100], in 61.6 Å² and 82 atoms; the film is strained by −0.7% and −1.6% in the plane and +1.1% along its normal", "values": {"work_of_separation_J_per_m2": 1.4, "shortest_distance_across_A": 2.57, "contact_potential_eV": 0.68}, "standard_errors": {}, "definitions": {"work_of_separation_J_per_m2": "The energy to part the interface into two relaxed slabs, with the film still strained.", "shortest_distance_across_A": "The shortest distance between an atom of the substrate and one of the film.", "contact_potential_eV": "The film's work function less the substrate's, on the bare faces that join."}, "search": ["the learned potential PET-MAD, with D3's dispersion, relaxed 48 placings of 3 pairs of endings, and has a work of separation of 2.13 J/m² for this one, against its own bare slabs", "Cd ends, before relaxing and in one cell of its face, in Cd, Cd at 2.8 Å", "Ni₃Sn₄ ends, before relaxing and in one cell of its face, in Ni, Sn at 0.8 Å, Sn at 2.0 Å, Ni at 2.5 Å"], "other_endings": ["with Ni₃Sn₄ ending in Sn, Ni at 0.5 Å, Ni at 1.3 Å, Sn at 1.8 Å, the search's own cells rank 0.45 J/m² behind in the same DFT, and that pair was taken no further", "with Ni₃Sn₄ ending in Sn, Ni at 0.8 Å, Sn at 1.7 Å, Sn at 2.9 Å, the search's own cells rank 0.67 J/m² behind in the same DFT, and that pair was taken no further"], "bonding": "shortest distance across 2.57 Å (Ni–Cd, the film's atom first); contacts within 1.17 times their covalent radii and 0.7 Å of both atoms' shortest: Ni–Cd 19.5 per nm² at 2.57–2.95 Å, Sn–Cd 14.6 per nm² at 2.95–3.23 Å", "structure": {"cell_A": [[0.0, 5.163, 0.0], [-11.924, 0.0, 0.0], [0.0, 0.0, 38.4]], "symbols": "Cd Cd Cd Cd Cd Cd Cd Cd Cd Cd Cd Cd Cd Cd Cd Cd Cd Cd Cd Cd Cd Cd Cd Cd Cd Cd Cd Cd Cd Cd Cd Cd Cd Cd Cd Cd Cd Cd Cd Cd Sn Sn Ni Ni Sn Sn Ni Sn Sn Ni Ni Sn Sn Ni Sn Sn Ni Ni Sn Sn Ni Sn Sn Ni Ni Sn Sn Ni Sn Sn Ni Ni Sn Sn Ni Sn Sn Ni Ni Sn Sn Ni", "substrate_atoms": 40, "positions_from_the_learned_potential_A": [[-7.46, 0.86, 7.33], [-8.95, 1.72, 10.14], [-7.45, 0.86, 12.86], [-8.92, 1.81, 15.82], [-7.72, 1.8, 18.96], [-8.95, 3.44, 7.33], [-10.44, 4.3, 10.14], [-8.94, 3.44, 12.86], [-10.44, 4.33, 15.28], [-8.97, 4.66, 17.72], [-4.48, 0.86, 7.33], [-5.96, 1.72, 10.14], [-4.47, 0.86, 12.86], [-5.96, 1.71, 16.26], [-4.5, 1.7, 19.11], [-5.97, 3.44, 7.33], [-7.46, 4.3, 10.14], [-5.96, 3.44, 12.86], [-7.33, 4.31, 15.35], [-6.1, 4.19, 18.21], [-1.5, 0.86, 7.33], [-2.98, 1.72, 10.14], [-1.49, 0.86, 12.86], [-3.0, 1.72, 16.27], [-1.3, 1.83, 18.97], [-2.99, 3.44, 7.33], [-4.47, 4.3, 10.14], [-2.98, 3.44, 12.86], [-4.48, 4.32, 15.51], [-2.87, 4.22, 18.22], [-10.44, 0.86, 7.33], [-0.0, 1.72, 10.14], [-10.43, 0.86, 12.86], [-0.03, 1.83, 15.83], [-10.47, 2.67, 19.31], [-0.0, 3.44, 7.33], [-1.49, 4.3, 10.14], [-0.0, 3.44, 12.86], [-1.62, 4.33, 15.36], [-11.89, 4.73, 17.74], [-6.48, 4.71, 31.07], [-4.5, 2.49, 30.13], [-4.5, 5.13, 29.33], [-6.48, 3.62, 28.59], [-6.48, 1.08, 28.12], [-4.49, 3.9, 26.96], [-6.48, 2.54, 26.07], [-8.48, 1.14, 25.19], [-6.51, 4.03, 24.08], [-6.49, 1.49, 23.5], [-8.5, 5.13, 22.75], [-4.5, 2.6, 22.16], [-6.45, 0.23, 21.19], [-4.49, 4.2, 20.23], [-10.46, 4.71, 31.07], [-8.47, 2.49, 30.13], [-8.47, 5.13, 29.33], [-10.46, 3.62, 28.59], [-10.46, 1.08, 28.12], [-8.47, 3.9, 26.96], [-10.46, 2.54, 26.07], [-0.5, 1.15, 25.19], [-10.45, 4.02, 24.04], [-10.46, 1.49, 23.43], [-0.49, 5.14, 22.75], [-8.46, 2.59, 22.11], [-10.46, 0.23, 20.96], [-8.33, 4.15, 20.13], [-2.51, 4.71, 31.07], [-0.52, 2.49, 30.13], [-0.52, 5.13, 29.33], [-2.51, 3.62, 28.59], [-2.51, 1.08, 28.12], [-0.52, 3.9, 26.96], [-2.51, 2.54, 26.07], [-4.49, 1.14, 25.23], [-2.48, 4.03, 24.09], [-2.5, 1.49, 23.51], [-4.49, 5.13, 22.85], [-0.53, 2.59, 22.11], [-2.54, 0.24, 21.2], [-0.67, 4.16, 20.13]], "relaxed_positions_A": [[-7.46, 0.86, 7.33], [-8.95, 1.72, 10.14], [-7.45, 0.86, 12.86], [-8.93, 1.75, 15.73], [-7.73, 1.86, 19.05], [-8.95, 3.44, 7.33], [-10.44, 4.3, 10.14], [-8.94, 3.44, 12.86], [-10.45, 4.28, 15.38], [-8.98, 4.72, 17.82], [-4.48, 0.86, 7.33], [-5.96, 1.72, 10.14], [-4.47, 0.86, 12.86], [-5.99, 1.66, 16.41], [-4.49, 1.75, 19.23], [-5.97, 3.44, 7.33], [-7.46, 4.3, 10.14], [-5.96, 3.44, 12.86], [-7.34, 4.27, 15.41], [-6.1, 4.22, 18.33], [-1.5, 0.86, 7.33], [-2.98, 1.72, 10.14], [-1.49, 0.86, 12.86], [-2.98, 1.66, 16.4], [-1.28, 1.88, 19.04], [-2.99, 3.44, 7.33], [-4.47, 4.3, 10.14], [-2.98, 3.44, 12.86], [-4.48, 4.25, 15.52], [-2.87, 4.25, 18.33], [-10.44, 0.86, 7.33], [-0.0, 1.72, 10.14], [-10.43, 0.86, 12.86], [-0.04, 1.75, 15.71], [-10.46, 2.71, 19.41], [-0.0, 3.44, 7.33], [-1.49, 4.3, 10.14], [0.0, 3.44, 12.86], [-1.61, 4.26, 15.42], [-11.9, 4.77, 17.83], [-6.48, 4.7, 31.18], [-4.5, 2.48, 30.23], [-4.49, 5.12, 29.43], [-6.48, 3.62, 28.7], [-6.48, 1.08, 28.23], [-4.49, 3.9, 27.06], [-6.48, 2.53, 26.17], [-8.48, 1.12, 25.29], [-6.51, 4.04, 24.18], [-6.46, 1.5, 23.64], [-8.49, 5.14, 22.86], [-4.49, 2.62, 22.26], [-6.47, 0.29, 21.29], [-4.49, 4.25, 20.34], [-10.46, 4.7, 31.18], [-8.47, 2.48, 30.23], [-8.47, 5.12, 29.43], [-10.45, 3.62, 28.7], [-10.46, 1.08, 28.23], [-8.47, 3.9, 27.06], [-10.45, 2.53, 26.17], [-0.5, 1.12, 25.29], [-10.46, 4.01, 24.13], [-10.46, 1.48, 23.55], [-0.49, 5.14, 22.85], [-8.44, 2.59, 22.2], [-10.45, 0.28, 21.08], [-8.35, 4.17, 20.24], [-2.51, 4.7, 31.18], [-0.52, 2.48, 30.23], [-0.52, 5.12, 29.43], [-2.5, 3.62, 28.7], [-2.51, 1.08, 28.23], [-0.52, 3.9, 27.06], [-2.51, 2.53, 26.17], [-4.49, 1.12, 25.34], [-2.48, 4.04, 24.18], [-2.52, 1.49, 23.65], [-4.5, 5.16, 22.93], [-0.55, 2.59, 22.2], [-2.51, 0.3, 21.29], [-0.64, 4.17, 20.24]], "largest_force_eV_per_A": 0.07}, "notes_on_the_results": {"warnings": ["The joined cell has rearranged, moving an atom of Cd in Cd by 2.1 Å, and another search could end elsewhere.", "Alone, the slab of Ni₃Sn₄ has rearranged, moving an atom of Ni by 2.5 Å. Its bare levels are that slab's, and the work is measured against it.", "The joined cell is the search's own, and wasn't started again from the lower bare film, so it may not be the lowest. A lower one would have a higher work, and could have another line-up and dipole.", "The comparison with measurements had each search's own bare slabs and joined cell, so it doesn't test a work that is found this way."]}, "run_times": ["structure search with the learned potential PET-MAD and D3 (82 atoms): 135 s on 16 vCPUs (Intel Xeon).", "r²SCAN+rVV10 relaxation of a slab in our DFT code, 7 runs (40 to 82 atoms): 58 to 281 s each on 16 vCPUs (AMD EPYC, Intel Xeon).", "r²SCAN+rVV10 single point of a slab in our DFT code, 7 runs (40 to 82 atoms): 49 to 497 s each on 16 vCPUs (AMD EPYC).", "r²SCAN+rVV10 relaxation of the film that starts from the table's slab in our DFT code (42 atoms): 167 s on 16 vCPUs (Intel Xeon).", "r²SCAN+rVV10 single point of the film that starts from the table's slab in our DFT code (42 atoms): 229 s on 16 vCPUs (Intel Xeon)."]}